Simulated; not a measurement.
{"formula": "MgZr3Al", "space_group": "Cmcm", "property": "relaxed structure and formation energy", "method": {"name": "r²SCAN", "program": "dft", "known_error": "On alloys and other crystals with few anions or none in our tests, it missed measured formation enthalpies by 0.05 eV per atom and volumes by 1.5% on average. Its competing phases and elements may have used any of our builds. Put on one zero, their energies agreed within 0.13 meV per atom in nine of ten, but about one magnetic run in fifty ended in another state."}, "notes": ["A learned potential took the relaxation's first steps, and DFT finished it. No distortion of lower symmetry was looked for, except any that an order of spins or orbitals brings, so the crystal may be unstable against one.", "The hull is built from a list of measured and predicted phases of these elements, in the same method. Most of those were relaxed by a learned potential and then loosely by DFT, which in a few left the potential's cell as it was.", "In our tests the cohesive energies of 22 transition metals missed by 0.4 eV per atom on average, and a compound carries its elements' errors in proportion.", "The states at the Fermi level are averaged over about 0.1 eV.", "A label such as Zr1 counts that element's sites, in the structure's order.", "The formation energy is relative to hcp Mg, ω-Zr (lower in r²SCAN than its usual form) and fcc Al.", "Our list of phases has no other structure of this formula, so none was compared."], "structure": {"cell": {"a": 4.951, "b": 14.543, "c": 5.965}, "sites": [["Mg", "4c", 0, 0.0017, 0.25], ["Zr", "4c", 0, 0.7927, 0.25], ["Zr", "8f", 0, 0.3866, 0.0062], ["Al", "4c", 0, 0.1959, 0.25]], "relaxed_in": "r²SCAN", "before_relaxation": {"source": "a calculated one from the Alexandria database", "space_group": "Cmcm", "cell": {"a": 4.923, "b": 14.612, "c": 5.982}, "sites": [["Mg", "4c", 0, 0.0007, 0.25], ["Zr", "4c", 0, 0.7927, 0.25], ["Zr", "8f", 0, 0.3873, 0.0047], ["Al", "4c", 0, 0.1948, 0.25]]}}, "values": {"formation_energy_eV_per_atom": -0.165, "energy_above_hull_meV_per_atom": 86, "cohesive_energy_eV_per_atom": 4.64, "band_gap_eV": 0.0, "states_at_fermi_level_per_eV_per_atom": 0.71, "unenhanced_sommerfeld_coefficient_mJ_per_K2_per_mol_of_atoms": 1.68, "density_g_per_cm3": 5.03, "volume_Å3_per_atom": 21.47, "magnetic_order": "none", "dimensions_of_bonding": 3, "is_polar": false, "nearest_neighbours_Å": {"Mg–Al": 2.82, "Zr–Al": 2.85, "Zr–Zr": 2.91}, "neighbours": {"Mg": "1 Al at 2.82 Å, 2 Mg at 2.98 Å and 9 Zr (1 at 3.04, 4 at 3.32 and 4 at 3.33 Å) [cuboctahedron]", "Zr1": "4 Al (2 at 2.85 and 2 at 2.99 Å), 6 Zr (2 at 3.02 and 4 at 3.18 Å) and 1 Mg at 3.04 Å", "Zr2": "6 Zr at 2.91 to 3.30 Å, 3 Al (1 at 3.13 and 2 at 3.15 Å) and 4 Mg (2 at 3.32 and 2 at 3.33 Å)", "Al": "1 Mg at 2.82 Å and 10 Zr at 2.85 to 3.15 Å"}, "lowest_mixture_of_other_formulas": [{"formula": "MgZr", "space_group": "P4/nmm", "share_of_atoms": 0.4, "formation_energy_eV_per_atom": -0.023, "structure_is_from": "OQMD"}, {"formula": "Zr3Al", "space_group": "Pm-3m", "share_of_atoms": 0.32, "formation_energy_eV_per_atom": -0.309, "structure_is_from": "the Materials Project"}, {"formula": "Zr4Al3", "space_group": "P6/mmm", "share_of_atoms": 0.28, "formation_energy_eV_per_atom": -0.512, "structure_is_from": "the Materials Project"}], "energy_above_that_mixture_meV_per_atom": 86}, "notes_on_the_results": {"notes": ["No lower state came from starting with parallel or opposed spins."]}, "run_times": {"relaxation_and_ground_state": ["The learned potential PET-MAD, first guess at the structure, which DFT may not use (10 atoms): 16 s on 4 vCPUs (AMD EPYC).", "r²SCAN single point, 9 runs (10 atoms): from 8 s (144 k-points, light settings) to 31 s (144 k-points, spin-polarised, light settings) on 4 vCPUs, summing to 3.0 min.", "r²SCAN single point, 3 runs (spin-polarised, light settings): from 12 s (10 atoms, 144 k-points) to 17 s (20 atoms, 72 k-points) on 16 vCPUs, summing to 42 s.", "r²SCAN relaxation (10 atoms, 200 k-points, 6 steps): 16 s on 16 vCPUs (AMD EPYC).", "r²SCAN single point with band energies (10 atoms, 200 k-points, bands at 214 k-points): 10 s on 16 vCPUs (AMD EPYC).", "Together these used 31 vCPU-minutes."]}}